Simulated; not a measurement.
{"fragment": "CH", "formula": "CH", "covered_by": "C*, 4 in the cell, or 4.0 a nm²", "face": "Rh(111)", "about": "Part of a network of reactions for the thermal atomic layer deposition of Rh on itself. The slab was cut from the crystal at rev-vdW-DF2's lattice (a = 3.811 Å), and is 6.6 Å thick, with its lowest 50% of atoms held. In rev-vdW-DF2's tests of this slab with Cl, CO and an adatom, a finer k-mesh than the energies' moved an energy of adsorption by up to 0.01 eV (0.6%), a wider cell (where the site was the same) by 0.04 eV (2.1%), and more held layers by 0.06 eV (3.0%), where the percentages are of those energies' mean size. The clean slab has no moment in rev-vdW-DF2, but r²SCAN+rVV10 has a magnetic state that is 3 meV an atom lower, which isn't used.", "method": "Plane-wave PAW DFT in our DFT code. rev-vdW-DF2 made the structures and vibrations, from starts that learned potentials proposed, and r²SCAN+rVV10, optB88-vdW and RPBE are single points on those structures. optB88-vdW is close kin to rev-vdW-DF2, so their agreement shows little. RPBE has no dispersion, so it binds large fragments too weakly, to the slab and to each other. A star marks what is adsorbed. Energies are electronic, with no zero-point energy unless they say so. PET-MAD ran with D3 dispersion. The slab is Rh64, with its lowest 32 atoms held, in a cell of 1.01 nm² by 22.5 Å, with a dipole correction. Its k-mesh is 2×2 shifted for structures and 3×3 shifted for energies, which are extrapolated from a Gaussian smearing of 0.2 eV. Each energy had a search for lower electronic states. rev-vdW-DF2's also tested for a magnet, and the other methods have spin only where it found one. In a bond or a structure the slab's atoms are marked (s) and the layer's (l), and z is from the slab's highest atom under the layer alone. Atoms count as bonded within 1.22 times the sum of their covalent radii plus 0.1 Å, and hollows of different stacking aren't told apart. Wavenumbers are with the slab held still, so by the reduced mass the stretch of a bond to one of its atoms is too low, by up to about half where that atom is much the lighter. The layer is held still too, so the stretch of a heavy atom's bond to one of its light atoms can be several times too low. The layer's copies are spectators, and whatever the equation names is added to them. Every structure has that same count, which stay whole on the slab but are arranged anew, and its energy is taken against the layer alone, as its own search arranged it, which needn't be the lowest way. What is added can squeeze the spectators into the rest of a small cell, which can cost more than on a wide face at this coverage. Only a metal atom that is added, bare or in a complex, may bond to spectators, and not if one of its ligands is their like. Any other bond to one counts as another species, and so as another step. Whether such a layer would form, or last at a process's temperature, isn't tested here.", "the_layer_alone_in_rev-vdW-DF2": {"copies_by_their_bonds": {"C to 3 Rh": 4}}, "known_errors": ["Against 9 binding energies of H, O and small molecules on Ru, Rh and Ir, derived from measurements, the mean absolute error was 0.33 eV (29% of the mean size) in rev-vdW-DF2, 0.49 (43%) in r²SCAN+rVV10, 0.33 (29%) in optB88-vdW and 0.29 (25%) in RPBE. In rev-vdW-DF2, all of them were too strong. RPBE's error is mostly that of NH₃ and two alkanes, which it binds too weakly or not at all. In rev-vdW-DF2, 7 differences between them of over 0.2 eV (0.61 on average) were 25% off, and 100% had the right sign. So rev-vdW-DF2 missed our pass mark (0.2 eV and 25%, with differences under 50% off and 85% right in sign). Trends between faces are barely tested. No measured case had a halogen, a precursor or a large ligand, or was on Mo or a compound.", "That check is of clean faces. Among spectators only two values were checked, water's binding among O on Ru and CO's barrier to burning among O on Rh (with 0.44 of a layer, against the measured 0.5), and the mean absolute error was 0.18 eV (20% of the mean size) in rev-vdW-DF2, 0.33 (37%) in r²SCAN+rVV10, 0.18 (21%) in optB88-vdW and 0.27 (30%) in RPBE. These are too few for a pass.", "A lower arrangement may exist. A fragment that is no step's reactant has seldom had such a start.", "Of 161 random states and tops on covered faces, a search twice as long from another seed found one lower by over 0.1 eV for 29 (18%), by 1.12 eV at most, and only a higher one for 25. It found one for 1 of the 2 that had none.", "In 14 random cases with no spin in the narrower cells, VASP's r²SCAN+rVV10 gave the saddles' heights over their two ends within 0.008 eV of this program's on average (1.0% of their mean size), and 0.04 eV at worst."], "search": "The learned potential PET-MAD relaxed 56 starts, and then 32 changes to the lowest. Some were set aside, as it bonded to a spectator (2 starts). Another learned potential relaxed the lowest again. DFT relaxed 3 of the proposed structures.", "reaction": "CH4(g) → CH* + 1.5 H2(g)", "its_energy_eV": {"covered": {"rev-vdW-DF2": 0.89, "r²SCAN+rVV10": 0.94, "optB88-vdW": 0.94, "RPBE": 1.27, "range": "0.38 eV, 38% of their mean size (0.05 eV without RPBE)", "signs": "agree"}, "clean": {"rev-vdW-DF2": 0.59, "r²SCAN+rVV10": 0.6, "optB88-vdW": 0.66, "RPBE": 1.02}}, "rise_from_the_clean_face_eV": {"rev-vdW-DF2": 0.3, "r²SCAN+rVV10": 0.34, "optB88-vdW": 0.28, "RPBE": 0.25, "range": "0.09 eV, 31% of their mean size (0.06 eV without RPBE)", "signs": "agree"}, "in_rev-vdW-DF2": {"bonded": "C to 3 Rh", "bonded_on_the_clean_face": "C to 3 Rh", "bonds_to_the_slab_Å": {"C1–Rh(s)": [1.94, 1.99, 1.99]}, "own_bonds_Å": {"C1–H2": 1.1}, "bader_charge_e": -0.22, "bader_charges_e": {"C1": -0.34, "H2": 0.11}, "work_function_eV": {"the_layer_alone": 5.79, "with_it": 5.56}, "wavenumbers_cm-1": "392 429 635 728 733 3009", "to_the_nearest_spectators_Å": ["C1–C(l) 3.29", "C1–C(l) 3.30", "C1–C(l) 4.04"], "structure_Å": "C1 0.00 0.00 1.32; H2 0.00 -0.07 2.42; Rh(s) 1.32 0.89 0.13; Rh(s) 0.01 -1.43 0.01; Rh(s) -1.32 0.89 0.13; C(l) -2.79 1.73 1.05; C(l) 2.79 1.74 1.04; C(l) -2.70 -3.00 0.99"}, "run_times": ["a search for a fragment's layers with the learned potential PET-MAD (78 atoms): 1,250 s on 16 vCPUs (AMD EPYC).", "anneals by molecular dynamics, and relaxations with a learned potential, and not DFT (68 atoms): 136 s on one shared H100.", "relaxations with a learned potential, and not DFT, 2 runs (68 to 70 atoms): 1 s each on one shared H100.", "rev-vdW-DF2 relaxation of a slab in our DFT code, 8 runs (68 to 70 atoms): 26 to 79 s each on 16 vCPUs (AMD EPYC).", "rev-vdW-DF2 single point on a slab in our DFT code, with a search for lower electronic states, 3 runs (68 to 70 atoms): 28 to 366 s each on 16 vCPUs (AMD EPYC).", "a search for a fragment's poses with the learned potential PET-MAD (66 atoms): 58 s on 16 vCPUs (AMD EPYC).", "a search for a fragment's poses among spectators with the learned potential PET-MAD (70 atoms): 190 s on 16 vCPUs (AMD EPYC).", "r²SCAN+rVV10 single point on a slab in our DFT code, with a search for lower electronic states, 2 runs (68 to 70 atoms): 116 to 208 s each on 16 vCPUs (AMD EPYC).", "optB88-vdW single point on a slab in our DFT code, with a search for lower electronic states, 2 runs (68 to 70 atoms): 49 to 84 s each on 16 vCPUs (AMD EPYC).", "RPBE single point on a slab in our DFT code, with a search for lower electronic states, 2 runs (68 to 70 atoms): 29 to 98 s each on 16 vCPUs (AMD EPYC, Intel Xeon).", "rev-vdW-DF2 force constants of an adsorbate by finite differences in our DFT code (70 atoms): 233 s on 16 vCPUs (AMD EPYC)."]}